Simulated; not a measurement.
{"material": "amorphous Si₀.₆Sc₀.₄O₁.₈ on Si", "family": "amorphous insulators on silicon, germanium and other cubic channels", "design": {"channel": "Si", "host": "Si", "guest": "Sc", "share": 0.4, "nitrogen": 0}, "what": "one cell of amorphous Si₀.₆Sc₀.₄O₁.₈", "formula": "Sc16O72Si24", "method": "Quenched from the melt with the learned potential PET-MAD, which also gave the vibrations, and relaxed with its cell in r²SCAN (our DFT code). The gap with vibrations is from one snapshot, so its difference from the gap at rest is noisy. A gap is at Γ. It passes over one filled level for every 20 anions, and up to as many empty ones that are spread over fewer than ten atoms. The optical permittivity is from r²SCAN in VASP.", "check_against_measurements": {"summary": "This method failed its check, against internal photoemission from one group on 12 channels and photoemission from seven groups on silicon. Between channels, a change in the insulator's conduction edge over the channel's valence edge was 0.68 eV off (root mean square), where 0.5 was allowed and predicting no change gives 0.70. A change of insulator was 0.69 eV off for electrons, against 0.64, and 0.87 for holes, against 0.92. Without silica, both were about twice as far off as predicting no change. Against internal photoemission, the conduction edges of insulators other than silica lay 0.5 eV too low on silicon, on average, and 0.5 eV too high on germanium. Barriers for holes were 0.7 eV too high on average, and Al₂O₃'s and HfO₂'s on silicon 0.9 to 2.3 eV too high. Nine of the alloy channels weren't compared, SiGe among them. The channel's gap, which the barrier for electrons subtracts, is unchecked, as are the density, the permittivity and the bonds.", "properties": {}}, "caveats": ["By our own rule, a cell is partly crystallised if its cations' strongest Bragg peak is over half a perfect crystal's. Glassy ones have 0.15 to 0.4 of it, and some lie between.", "The hybrid's gaps of these glasses can miss those of real films by about 2 eV either way. Silica's is 9.9 eV against a measured 8.9 (Afanas'ev and Stesmans, 2000)."], "quench_ps": 13.8, "partly_crystallised": false, "density_g_cm3": 2.614, "optical_permittivity_zz": 2.71, "gap_ev": {"r2scan": 5.076, "hse06": 6.382, "dielectric_dependent_pbe0": 8.12, "dielectric_dependent_pbe0_with_vibrations": 7.926}, "cations": {"Sc": {"anions_around": 5.438, "median_bond_angstrom": 2.114}, "Si": {"anions_around": 4.042, "median_bond_angstrom": 1.622}}, "largest_force_left_ev_angstrom": 0.04, "structure_from_learned_potential": {"lattice_angstrom": [[11.75, 0.0, 0.0], [0.0, 11.75, 0.0], [0.0, 0.0, 11.75]], "sites_fractional": [["O", 0.8878, 0.0182, 0.6477], ["O", 0.5772, 0.4887, 0.911], ["O", 0.0039, 0.248, 0.1991], ["Si", 0.2792, 0.5333, 0.5455], ["O", 0.1771, 0.6252, 0.206], ["Si", 0.0182, 0.1661, 0.3077], ["Si", 0.5299, 0.5489, 0.2464], ["O", 0.5429, 0.9225, 0.6389], ["Si", 0.6107, 0.3278, 0.2911], ["O", 0.165, 0.5298, 0.6214], ["O", 0.8031, 0.5789, 0.961], ["O", 0.2417, 0.428, 0.8226], ["O", 0.6837, 0.452, 0.7404], ["O", 0.6073, 0.7522, 0.7549], ["O", 0.0057, 0.8323, 0.9883], ["Si", 0.4061, 0.3893, 0.408], ["Sc", 0.4595, 0.1685, 0.7623], ["Si", 0.77, 0.1989, 0.9386], ["O", 0.3176, 0.2174, 0.8841], ["Si", 0.467, 0.5215, 0.9891], ["O", 0.6004, 0.7, 0.5148], ["Sc", 0.7803, 0.6874, 0.5594], ["Sc", 0.0984, 0.5143, 0.8087], ["Si", 0.633, 0.7399, 0.3843], ["O", 0.7294, 0.9484, 0.7947], ["O", 0.1508, 0.9382, 0.44], ["O", 0.1057, 0.2671, 0.0059], ["O", 0.806, 0.6229, 0.7077], ["Sc", 0.9656, 0.9475, 0.1188], ["O", 0.1434, 0.1707, 0.3662], ["O", 0.7276, 0.2612, 0.3208], ["O", 0.9439, 0.9903, 0.8593], ["Sc", 0.4528, 0.1213, 0.1916], ["O", 0.4286, 0.495, 0.3224], ["O", 0.9419, 0.8019, 0.5515], ["O", 0.3169, 0.3037, 0.3542], ["Si", 0.2418, 0.8461, 0.4805], ["O", 0.4034, 0.0502, 0.0463], ["Sc", 0.618, 0.2354, 0.5558], ["O", 0.6877, 0.3071, 0.9218], ["O", 0.4962, 0.0315, 0.8455], ["Sc", 0.4634, 0.7552, 0.6218], ["O", 0.3079, 0.7539, 0.7721], ["O", 0.8077, 0.1559, 0.8117], ["O", 0.7777, 0.3279, 0.5276], ["Si", 0.1809, 0.6472, 0.3376], ["Si", 0.1757, 0.7796, 0.7333], ["Sc", 0.8404, 0.4539, 0.654], ["Sc", 0.0138, 0.8812, 0.366], ["O", 0.1148, 0.0163, 0.9971], ["O", 0.6954, 0.1047, 0.0043], ["O", 0.6131, 0.249, 0.7247], ["Si", 0.0585, 0.9283, 0.9053], ["O", 0.1373, 0.8966, 0.7964], ["Si", 0.8343, 0.3124, 0.4004], ["Si", 0.6508, 0.8753, 0.7086], ["O", 0.5001, 0.5613, 0.1148], ["O", 0.9254, 0.2076, 0.4019], ["O", 0.8591, 0.9573, 0.4291], ["O", 0.9255, 0.608, 0.1548], ["O", 0.0328, 0.5717, 0.9671], ["O", 0.3671, 0.8807, 0.5248], ["O", 0.1782, 0.785, 0.5929], ["O", 0.0797, 0.6836, 0.7495], ["Si", 0.6775, 0.0017, 0.0927], ["Sc", 0.8998, 0.5874, 0.325], ["O", 0.4148, 0.6295, 0.9221], ["O", 0.6088, 0.0465, 0.206], ["O", 0.7674, 0.6976, 0.3753], ["O", 0.6372, 0.4611, 0.263], ["O", 0.7455, 0.8567, 0.6028], ["Si", 0.8646, 0.9159, 0.5598], ["O", 0.2164, 0.728, 0.9774], ["Sc", 0.0858, 0.6984, 0.0826], ["O", 0.363, 0.4213, 0.5342], ["Si", 0.2717, 0.179, 0.3202], ["O", 0.3756, 0.0894, 0.3544], ["O", 0.4024, 0.8511, 0.9446], ["Si", 0.9133, 0.5403, 0.0324], ["O", 0.6355, 0.0908, 0.4664], ["O", 0.5292, 0.2695, 0.2016], ["O", 0.2254, 0.5429, 0.4163], ["O", 0.0219, 0.8241, 0.2101], ["Si", 0.3389, 0.3553, 0.8785], ["O", 0.9719, 0.4355, 0.7414], ["O", 0.9211, 0.4054, 0.06], ["Sc", 0.6991, 0.6042, 0.8358], ["O", 0.381, 0.4139, 0.9978], ["Si", 0.4746, 0.9651, 0.9626], ["O", 0.6165, 0.876, 0.3739], ["O", 0.5369, 0.3304, 0.4184], ["O", 0.4581, 0.1519, 0.5941], ["O", 0.8861, 0.2017, 0.0133], ["O", 0.2573, 0.7565, 0.3766], ["Si", 0.9849, 0.2848, 0.0665], ["Sc", 0.7138, 0.0084, 0.3415], ["Si", 0.8423, 0.0286, 0.7787], ["Sc", 0.0414, 0.6454, 0.5746], ["O", 0.8818, 0.4251, 0.3423], ["Sc", 0.4783, 0.0176, 0.4989], ["O", 0.5593, 0.6749, 0.2894], ["O", 0.3656, 0.634, 0.5781], ["O", 0.8985, 0.5656, 0.5213], ["O", 0.2759, 0.17, 0.1817], ["O", 0.4626, 0.3467, 0.8068], ["Si", 0.3332, 0.7394, 0.9131], ["Sc", 0.2247, 0.1488, 0.0171], ["O", 0.7936, 0.9549, 0.1502], ["O", 0.5915, 0.9183, 0.0249], ["Si", 0.6083, 0.3654, 0.8198], ["O", 0.9971, 0.036, 0.2668], ["O", 0.0503, 0.676, 0.3905]]}, "structure_after_r2scan": {"lattice_angstrom": [[11.604, 0.096, 0.029], [0.096, 11.973, 0.106], [0.029, 0.106, 11.638]], "sites_fractional": [["O", 0.8906, 0.0148, 0.6473], ["O", 0.5779, 0.4849, 0.9128], ["O", 0.0024, 0.2464, 0.2005], ["Si", 0.2849, 0.5371, 0.5502], ["O", 0.1813, 0.6268, 0.2045], ["Si", 0.0163, 0.1611, 0.3078], ["Si", 0.5268, 0.5493, 0.2478], ["O", 0.5409, 0.9234, 0.641], ["Si", 0.6086, 0.3292, 0.2889], ["O", 0.1711, 0.5336, 0.6295], ["O", 0.8012, 0.5767, 0.9627], ["O", 0.2387, 0.4245, 0.8263], ["O", 0.6831, 0.4505, 0.7388], ["O", 0.6087, 0.7555, 0.7593], ["O", 0.0068, 0.8316, 0.9847], ["Si", 0.4024, 0.3887, 0.4091], ["Sc", 0.4597, 0.1719, 0.7673], ["Si", 0.7698, 0.1966, 0.9366], ["O", 0.3224, 0.2208, 0.8938], ["Si", 0.4669, 0.5226, 0.9895], ["O", 0.6029, 0.7052, 0.5161], ["Sc", 0.7827, 0.6916, 0.559], ["Sc", 0.0985, 0.5168, 0.8084], ["Si", 0.6326, 0.7392, 0.3816], ["O", 0.7271, 0.9534, 0.7949], ["O", 0.1507, 0.9362, 0.4348], ["O", 0.1035, 0.2602, 0.0032], ["O", 0.8024, 0.6186, 0.7049], ["Sc", 0.9666, 0.9478, 0.1144], ["O", 0.1419, 0.1663, 0.3683], ["O", 0.7277, 0.2643, 0.3194], ["O", 0.9428, 0.9924, 0.8633], ["Sc", 0.4525, 0.1258, 0.1906], ["O", 0.4232, 0.4931, 0.3213], ["O", 0.944, 0.8005, 0.5525], ["O", 0.309, 0.3065, 0.3608], ["Si", 0.2448, 0.8458, 0.4751], ["O", 0.3971, 0.0448, 0.0519], ["Sc", 0.6182, 0.2324, 0.5551], ["O", 0.6869, 0.3044, 0.9222], ["O", 0.4882, 0.0301, 0.8471], ["Sc", 0.4645, 0.7578, 0.6232], ["O", 0.3114, 0.7576, 0.7689], ["O", 0.8104, 0.1565, 0.8086], ["O", 0.7763, 0.3253, 0.5287], ["Si", 0.1836, 0.6524, 0.336], ["Si", 0.1761, 0.78, 0.7301], ["Sc", 0.8406, 0.4545, 0.6499], ["Sc", 0.0137, 0.8774, 0.3627], ["O", 0.1188, 0.0109, 0.9944], ["O", 0.6947, 0.1005, 0.9982], ["O", 0.6127, 0.25, 0.7252], ["Si", 0.0605, 0.9271, 0.9024], ["O", 0.1363, 0.8967, 0.7895], ["Si", 0.8345, 0.3099, 0.4008], ["Si", 0.6502, 0.8771, 0.7122], ["O", 0.4979, 0.565, 0.1148], ["O", 0.9225, 0.202, 0.4034], ["O", 0.8594, 0.9546, 0.4289], ["O", 0.9268, 0.6032, 0.1561], ["O", 0.0329, 0.5715, 0.9671], ["O", 0.3702, 0.8802, 0.5199], ["O", 0.1819, 0.7832, 0.5885], ["O", 0.0796, 0.6867, 0.7478], ["Si", 0.6766, 0.0012, 0.091], ["Sc", 0.9013, 0.5832, 0.3291], ["O", 0.4191, 0.6305, 0.9176], ["O", 0.609, 0.0503, 0.2041], ["O", 0.7684, 0.6957, 0.3727], ["O", 0.6349, 0.4608, 0.2633], ["O", 0.7467, 0.8574, 0.6063], ["Si", 0.8666, 0.9141, 0.5615], ["O", 0.2153, 0.7242, 0.9713], ["Sc", 0.0837, 0.697, 0.0808], ["O", 0.3645, 0.4233, 0.5371], ["Si", 0.2704, 0.184, 0.3223], ["O", 0.3778, 0.0968, 0.3564], ["O", 0.4003, 0.8491, 0.9485], ["Si", 0.9135, 0.5373, 0.0338], ["O", 0.6338, 0.0886, 0.4654], ["O", 0.5283, 0.2721, 0.1988], ["O", 0.2241, 0.5521, 0.423], ["O", 0.024, 0.8243, 0.2053], ["Si", 0.3393, 0.3565, 0.8847], ["O", 0.9718, 0.4409, 0.7408], ["O", 0.9226, 0.4038, 0.0587], ["Sc", 0.6963, 0.601, 0.8355], ["O", 0.3795, 0.4187, 0.0015], ["Si", 0.4691, 0.9626, 0.9657], ["O", 0.6183, 0.8727, 0.3664], ["O", 0.5338, 0.3278, 0.4171], ["O", 0.4579, 0.1534, 0.5981], ["O", 0.8832, 0.2017, 0.016], ["O", 0.2615, 0.7586, 0.3712], ["Si", 0.983, 0.2825, 0.0665], ["Sc", 0.7129, 0.0046, 0.3405], ["Si", 0.8421, 0.0297, 0.7782], ["Sc", 0.047, 0.646, 0.5714], ["O", 0.8856, 0.4219, 0.3469], ["Sc", 0.4761, 0.0216, 0.503], ["O", 0.555, 0.6714, 0.2934], ["O", 0.3736, 0.6333, 0.5801], ["O", 0.9033, 0.5684, 0.5191], ["O", 0.2759, 0.1785, 0.1824], ["O", 0.4621, 0.3486, 0.8089], ["Si", 0.3354, 0.7395, 0.9111], ["Sc", 0.2244, 0.1445, 0.0187], ["O", 0.7935, 0.953, 0.1493], ["O", 0.5894, 0.9187, 0.0275], ["Si", 0.6081, 0.3651, 0.8194], ["O", 0.9971, 0.035, 0.2634], ["O", 0.0508, 0.6827, 0.3874]]}, "run_times": ["r²SCAN and HSE06 on the channel's crystal in our DFT code (8 atoms): 26 s on 16 vCPUs (Intel Xeon).", "melt, quench and vibrations of the glass with PET-MAD, 6 runs (112 atoms): 978 to 3,005 s each on 4 vCPUs (AMD EPYC, Intel Xeon).", "r²SCAN relaxation of the glass in our DFT code, 6 runs (112 atoms): 117 to 459 s each on 16 vCPUs (AMD EPYC).", "levels of the glass in our DFT code, once with HSE06 and twice with dielectric-dependent PBE0, 6 runs (112 atoms): 226 to 379 s each on 16 vCPUs (AMD EPYC, Intel Xeon).", "melt and quench of the insulator on the channel with PET-MAD, 10 runs (230 atoms): 698 to 2,153 s each on 16 vCPUs (AMD EPYC, Intel Xeon).", "r²SCAN relaxation of the stack in our DFT code, 10 runs (230 atoms): 158 to 344 s each on 16 vCPUs (AMD EPYC, Intel Xeon)."]}